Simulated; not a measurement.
{"series": "Core levels after adsorption of H2O on metals with adsorbed O", "what_changes": "the metal, with its usual cover of O", "about": "These values are gathered from the members' own records, and the series may have further members that aren't given here. A pair of members is compared in the methods that have both. The methods disagree on it if two put it in opposite orders, each by more than any stated margin, and it's otherwise too close to tell if one is within that margin. Signs are counted likewise. A percentage is null where the mean size is within the margin. Agreement between methods doesn't show that they're right.", "quantities": [{"quantity": "O 1s binding energy from the Fermi level, in eV", "methods_and_checks": ["Plane-wave PAW DFT in VASP 6.6.1, as the difference of total energies with and without a core hole, corrected on a surface for the hole's periodic images. Each functional takes the same structure, which r²SCAN+rVV10 in our DFT code relaxed, mostly from a learned potential's proposal. Each element's binding energies are tied to one measured line, so the functionals' agreement on their size shows little, and it's their changes between members that test them. The runs have a frozen core, and on our test molecules r²SCAN's 2p shifts of Al, Si, P and S were on average 6 to 7% larger than all-electron PySCF's, by up to 0.6 eV, and some metals' were off by as large a share or more. A small shift whose initial- and final-state parts nearly cancel can be off by a larger one. A member with unlike atoms of an element gives the sort that its note names. Unless the quantity names an element, that atom can be of another element from one member to the next, as the one that binds comes first. Outside metals each face has its own zero, its vacuum level, so a change of binding energy between faces includes that of their potentials, and spectra wouldn't show it as it stands. Members can differ in their site and coverage, and their own records have the known errors."], "members": [{"member": "Mo(110), with half a layer of O in threefold hollows (2×1)", "note": "1s of O in H2O, bonded to 2 H, and to Mo of the surface", "r²SCAN": 533.95, "RPBE": 533.84, "PBEsol": 533.81}, {"member": "Ru(0001), with a quarter layer of O in hcp hollows (2×2)", "note": "1s of O in H2O, bonded to 2 H, and to Ru of the surface", "r²SCAN": 533.67, "RPBE": 533.6, "PBEsol": 533.54}, {"member": "Ir(111), with a quarter layer of O in fcc hollows (2×2)", "note": "1s of O in H2O, bonded to 2 H, and to Ir of the surface", "r²SCAN": 533.49, "RPBE": 533.48, "PBEsol": 533.42}], "agreement": {"margin": 0.1, "all methods": {"on_each_member's_sign": {"agree": 3, "disagree": 0}, "on_each_pair's_order": {"agree": 3, "disagree": 0}}, "RPBE against r²SCAN": {"on_each_member's_sign": {"agree": 3, "disagree": 0}, "on_each_pair's_order": {"agree": 3, "disagree": 0}, "mean_difference": -0.0633, "mean_absolute_difference_as_percent_of_the_mean_size": 0.0, "mean_absolute_difference_in_changes_between_members_as_percent_of_their_mean_size": 21.7}, "PBEsol against r²SCAN": {"on_each_member's_sign": {"agree": 3, "disagree": 0}, "on_each_pair's_order": {"agree": 3, "disagree": 0}, "mean_difference": -0.113, "mean_absolute_difference_as_percent_of_the_mean_size": 0.0, "mean_absolute_difference_in_changes_between_members_as_percent_of_their_mean_size": 15.2}}}, {"quantity": "shift from free H2O's O bonded to 2 H, in eV", "methods_and_checks": ["Plane-wave PAW DFT in VASP 6.6.1, as the difference of total energies with and without a core hole, corrected on a surface for the hole's periodic images. Each functional takes the same structure, which r²SCAN+rVV10 in our DFT code relaxed, mostly from a learned potential's proposal. Each element's binding energies are tied to one measured line, so the functionals' agreement on their size shows little, and it's their changes between members that test them. The runs have a frozen core, and on our test molecules r²SCAN's 2p shifts of Al, Si, P and S were on average 6 to 7% larger than all-electron PySCF's, by up to 0.6 eV, and some metals' were off by as large a share or more. A small shift whose initial- and final-state parts nearly cancel can be off by a larger one. A member with unlike atoms of an element gives the sort that its note names. Unless the quantity names an element, that atom can be of another element from one member to the next, as the one that binds comes first. Outside metals each face has its own zero, its vacuum level, so a change of binding energy between faces includes that of their potentials, and spectra wouldn't show it as it stands. Members can differ in their site and coverage, and their own records have the known errors."], "members": [{"member": "Mo(110), with half a layer of O in threefold hollows (2×1)", "note": "1s of O in H2O, bonded to 2 H, and to Mo of the surface; counted from free H2O's O bonded to 2 H", "r²SCAN": -0.86, "RPBE": -1.16, "PBEsol": -0.94}, {"member": "Ru(0001), with a quarter layer of O in hcp hollows (2×2)", "note": "1s of O in H2O, bonded to 2 H, and to Ru of the surface; counted from free H2O's O bonded to 2 H", "r²SCAN": -1.02, "RPBE": -1.28, "PBEsol": -1.06}, {"member": "Ir(111), with a quarter layer of O in fcc hollows (2×2)", "note": "1s of O in H2O, bonded to 2 H, and to Ir of the surface; counted from free H2O's O bonded to 2 H", "r²SCAN": -0.69, "RPBE": -0.95, "PBEsol": -0.75}], "agreement": {"margin": 0.1, "all methods": {"on_each_member's_sign": {"agree": 3, "disagree": 0}, "on_each_pair's_order": {"agree": 3, "disagree": 0}}, "RPBE against r²SCAN": {"on_each_member's_sign": {"agree": 3, "disagree": 0}, "on_each_pair's_order": {"agree": 3, "disagree": 0}, "mean_difference": -0.273, "mean_absolute_difference_as_percent_of_the_mean_size": 31.9, "mean_absolute_difference_in_changes_between_members_as_percent_of_their_mean_size": 12.1}, "PBEsol against r²SCAN": {"on_each_member's_sign": {"agree": 3, "disagree": 0}, "on_each_pair's_order": {"agree": 3, "disagree": 0}, "mean_difference": -0.06, "mean_absolute_difference_as_percent_of_the_mean_size": 7.0, "mean_absolute_difference_in_changes_between_members_as_percent_of_their_mean_size": 12.1}}}, {"quantity": "shift from the substrate's own line, of a surface atom that the species has changed, in eV", "methods_and_checks": ["Plane-wave PAW DFT in VASP 6.6.1, as the difference of total energies with and without a core hole, corrected on a surface for the hole's periodic images. Each functional takes the same structure, which r²SCAN+rVV10 in our DFT code relaxed, mostly from a learned potential's proposal. Each element's binding energies are tied to one measured line, so the functionals' agreement on their size shows little, and it's their changes between members that test them. The runs have a frozen core, and on our test molecules r²SCAN's 2p shifts of Al, Si, P and S were on average 6 to 7% larger than all-electron PySCF's, by up to 0.6 eV, and some metals' were off by as large a share or more. A small shift whose initial- and final-state parts nearly cancel can be off by a larger one. A member with unlike atoms of an element gives the sort that its note names. Unless the quantity names an element, that atom can be of another element from one member to the next, as the one that binds comes first. Outside metals each face has its own zero, its vacuum level, so a change of binding energy between faces includes that of their potentials, and spectra wouldn't show it as it stands. Members can differ in their site and coverage, and their own records have the known errors."], "members": [{"member": "Mo(110), with half a layer of O in threefold hollows (2×1)", "note": "3d5/2 of surface Mo bonded to O and 10 Mo, and to O of the species", "r²SCAN": 0.26, "RPBE": 0.21, "PBEsol": 0.22}, {"member": "Ru(0001), with a quarter layer of O in hcp hollows (2×2)", "note": "3d5/2 of surface Ru bonded to 9 Ru, and to O of the species", "r²SCAN": -0.3, "RPBE": -0.28, "PBEsol": -0.25}, {"member": "Ir(111), with a quarter layer of O in fcc hollows (2×2)", "note": "4f7/2 of surface Ir bonded to 9 Ir, and to O of the species", "r²SCAN": -0.36, "RPBE": -0.37, "PBEsol": -0.34}], "agreement": {"margin": 0.1, "all methods": {"on_each_member's_sign": {"agree": 3, "disagree": 0}, "on_each_pair's_order": {"agree": 2, "disagree": 0, "too_close_to_tell": 1}}, "RPBE against r²SCAN": {"on_each_member's_sign": {"agree": 3, "disagree": 0}, "on_each_pair's_order": {"agree": 2, "disagree": 0, "too_close_to_tell": 1}, "mean_difference": -0.0133, "mean_absolute_difference_as_percent_of_the_mean_size": 8.7, "mean_absolute_difference_in_changes_between_members_as_percent_of_their_mean_size": 11.3}, "PBEsol against r²SCAN": {"on_each_member's_sign": {"agree": 3, "disagree": 0}, "on_each_pair's_order": {"agree": 2, "disagree": 0, "too_close_to_tell": 1}, "mean_difference": 0.01, "mean_absolute_difference_as_percent_of_the_mean_size": 12.0, "mean_absolute_difference_in_changes_between_members_as_percent_of_their_mean_size": 14.5}}}]}